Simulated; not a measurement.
{"formula": "AcIrZn", "space_group": "P6_3/mmc", "property": "plasma frequency and Fermi velocity", "method": {"name": "r²SCAN", "program": "The DFT code and BoltzTraP2 26.3.1", "known_error": "In our tests on 28 metals, its plasma frequencies missed the measured ones by 13% in the median and were mostly too high, most of all in the magnets Fe and FeSn, at 1.7 and 2.6 times the measured."}, "notes": ["BoltzTraP2 interpolated the bands from 135 irreducible k-points. The sums over the Fermi surface are at 300 K, without spin–orbit coupling. The plasma frequency is Drude's, unscreened. All electrons are taken to have one mean free path λ, which isn't calculated. Correlations that make electrons heavier are left out."], "caution": "The crystal's structure or ground state is in some doubt; see the notes after the results.", "values": {"plasma_frequency_eV": 4.08, "rms_fermi_velocity_1e5_m_per_s": 5.06, "resistivity_times_mean_free_path_1e-16_ohm_m2": 18.0, "lowest_plasma_frequency_eV": 3.97, "highest_plasma_frequency_eV": 4.28, "resistivity_times_mean_free_path_along_best_axis_1e-16_ohm_m2": 17.5, "resistivity_times_mean_free_path_along_worst_axis_1e-16_ohm_m2": 18.2}, "structure": {"cell": {"a": 4.392, "c": 8.446}, "sites": [["Ac", "2a", 0, 0, 0], ["Ir", "2c", "1/3", "2/3", 0.25], ["Zn", "2d", "1/3", "2/3", 0.75]], "relaxed_in": "r²SCAN", "starting_structure": "a calculated one from the Alexandria database"}, "ground_state": {"method": "r²SCAN", "program": "dft", "energy_above_hull_meV_per_atom": 0, "magnetic_order": "none"}, "notes_on_the_results": {"notes": ["The plasma frequency is 3.97 eV in the ab plane and 4.28 along c, with a root mean square of 4.08. On their own k-mesh, these sums have 0.58 states per eV and atom at the Fermi level.", "The resistivity times λ is 18.2 × 10⁻¹⁶ Ω m² in the ab plane and 17.5 along c, with a harmonic mean of 18.0.", "The remaining notes are on the crystal's structure and ground state.", "Learned potentials relaxed some other structures of this formula and put them higher, and DFT didn't calculate them, so one may still be lower."]}, "run_times": {"this_property": ["r²SCAN single point with band energies, 2 runs (6 atoms, 405 k-points): 16 s (bands at 64 k-points) and 23 s (bands at 135 k-points) on 4 vCPUs (Intel Xeon).", "r²SCAN single point with band energies (6 atoms, 405 k-points, bands at 320 k-points): 14 s on 16 vCPUs (Intel Xeon).", "BoltzTraP2, band interpolation and Boltzmann transport, 2 runs (6 atoms, 4 bands): 7 s (64 irreducible k-points) and 8 s (135 irreducible k-points) on 4 vCPUs (Intel Xeon).", "Together these used 7.3 vCPU-minutes."]}}